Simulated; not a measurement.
{"formula": "CaCoNiAs2", "space_group": "I-4m2", "property": "Bader charges", "method": {"name": "r²SCAN, with Bader's analysis of the density", "program": "our DFT code", "known_error": "In our tests on over 100 crystals, our DFT code's and VASP's mean charges of an element differed by 0.01 e in the median, and by about 0.3 e at most, in perchlorates, where our DFT code's match a calculation with all the electrons."}, "notes": ["A Bader charge is not an oxidation state: in a salt it's usually smaller, and in an alloy it also counts how the atoms share the space.", "Our own script averages the atoms' charges, and gives any maximum of the density on a bond between two like atoms of a non-metal or metalloid to those atoms.", "Electrons between the atoms, as in an electride, count as an atom's unless the density has a maximum there.", "The remaining notes are on the crystal's structure and ground state.", "r²SCAN puts the magnetic metals Cr, Fe and Co too low in energy beside many of their compounds, so one that has been made can seem unstable, most of all where that element is among its competing phases.", "r²SCAN can give a metal moments that are too large, or that the real one lacks, and can choose the wrong order."], "caution": "The crystal's structure or ground state is in some doubt; see the notes after the results.", "values": {"mean_charges_e": {"Ca": 1.41, "Co": 0.11, "Ni": -0.05, "As": -0.73}, "mean_basin_volumes_Å3": {"Ca": 13.1, "Co": 13.1, "Ni": 13.3, "As": 21.1}}, "structure": {"cell": {"a": 3.985, "c": 10.286}, "sites": [["Ca", "2a", 0, 0, 0], ["Co", "2c", 0, 0.5, 0.25], ["Ni", "2d", 0, 0.5, 0.75], ["As", "4e", 0, 0, 0.3704]], "relaxed_in": "r²SCAN", "starting_structure": "a calculated one from the Open Quantum Materials Database"}, "ground_state": {"method": "r²SCAN", "program": "our DFT code", "energy_above_hull_meV_per_atom": 1, "magnetic_order": "ferromagnetic", "kind_of_order_is_decided_in_this_method": false}, "notes_on_the_results": {"notes": ["The remaining notes are on the crystal's structure and ground state.", "The magnetic order is undecided, since the lowest states are too close to rank with confidence."]}, "run_times": {"this_property": ["Our DFT code, r²SCAN single point with Bader charges (5 atoms, 1,568 k-points, spin-polarised): 98 s on 4 vCPUs (AMD EPYC)."]}}